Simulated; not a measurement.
{"formula": "Y3FeAlS7", "space_group": "P6_3", "property": "band gap", "method": {"name": "HSE06, without phonons or spin–orbit coupling", "program": "dft", "known_error": "In our tests on 44 magnetic insulators of 3d metals, HSE06 missed the measured gap, mostly an edge of absorption, by 0.7 eV on average, and was usually too wide."}, "notes": ["HSE06's band edges were sought on its k-mesh, at points where the ground state's bands lie at or near their edges, and where its own levels pointed to a narrower gap. So a place that symmetry doesn't fix is usually taken from those bands, and is only rough.", "HSE06 can open a false gap in a magnetic chalcogenide, pnictide or intermetallic compound of V, Cr, Fe, Co or Ni that is really a metal, or make a real gap far too wide: in one of our tests three times the measured one.", "Excitations within a partly filled d shell can absorb light far below this gap.", "Coordinates of k are in the reciprocal axes of the conventional cell.", "The remaining notes are on the crystal's structure and ground state.", "r²SCAN can choose the wrong magnetic order, or give one to a crystal that really has none."], "caution": "The crystal's structure or ground state is in some doubt; see the notes after the results.", "structure": {"cell": {"a": 9.622, "c": 6.144}, "sites": [["Y", "6c", 0.153, 0.3779, 0], ["Fe", "2a", 0, 0, 0.3289], ["Al", "2b", "1/3", "2/3", 0.4247], ["S", "2b", "1/3", "2/3", 0.7878], ["S", "6c", 0.0917, 0.5709, 0.2698], ["S", "6c", 0.1021, 0.2375, 0.5885]], "relaxed_in": "r²SCAN", "starting_structure": "a calculated one from the Materials Project"}, "values": {"band_gap_eV": 2.5, "gap_type": "indirect", "valence_top_at": "M", "conduction_bottom_at": "near k = (0.4, 0.2, 0.5)", "least_direct_gap_eV": 2.79, "least_direct_gap_at": "near k = (0.5, 0, 0.25)"}, "ground_state": {"method": "r²SCAN", "program": "dft", "energy_above_hull_meV_per_atom": 18, "band_gap_eV": 0.71, "magnetic_order": "antiferromagnetic", "kind_of_order_is_decided_in_this_method": false}, "notes_on_the_results": {"notes": ["The remaining notes are on the crystal's structure and ground state.", "The magnetic order is undecided, since the states that were compared may fill their orbitals differently.", "A distortion to a lower symmetry strains the crystal by up to 0.5% and shifts atoms by up to 0.04 Å, which is averaged out in the structure that is given."]}, "run_times": {"this_property": ["HSE06 single point with band energies (24 atoms, 20 k-points, bands at 6 k-points, spin-polarised): 2.7 min on 16 vCPUs (AMD EPYC)."]}}